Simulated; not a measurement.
{"formula": "CaLaMg10", "space_group": "Pmmm", "property": "orbital make-up of the electronic states", "method": {"name": "r²SCAN, with Löwdin's projections of the states", "program": "our DFT code", "known_error": "In our tests on 61 crystals, our DFT code and VASP agreed within 0.05 eV on a centre and 1 point on a share nine times in ten, but another choice of orbitals often changes a share by 10 to 60% of itself, and typically moves a centre by 0.1 eV, or by 0.3 for an early metal's d and 0.7 for a metal's p."}, "notes": ["Our DFT code projects the states on free atoms' orbitals, made orthogonal by Löwdin's method, and our own script averages over energy, so counts and shares are approximate.", "A shell's centre is the mean energy of the middle 80% of its filled states, over all its element's atoms, and its marks are the means around their 10% and 90% points. Its count includes its share of the bonds, so a formally empty shell has one too.", "Energies are from the Fermi level, and states are counted down to −12 eV, or −17 for La 5d. A shell may have gaps between its marks, so its centre is a mean and needn't be a level. Weight in a distant band can pull a mark far out, and the centre too.", "Densities of states are of both spins, and are converged to about 5%, except beside narrow peaks and in dips. Those at the Fermi level are averaged over about 0.1 eV, so beside a steep edge they take in its tail.", "The empty d shell of Ca is projected on for the shares, and not for the counts.", "The d shells of Ca and La are wide enough to take in part of the neighbours' states, so their weight in the filled states and at the Fermi level can be too high.", "The f shell of La is empty in the free atom, so its count is mixed in from other states, and its weight in the filled states and at the Fermi level depends much on the projection."], "caution": "Some of these results are doubtful; see the notes after them.", "structure": {"cell": {"a": 4.972, "b": 6.05, "c": 10.554}, "sites": [["Ca", "1a", 0, 0, 0], ["La", "1g", 0, 0.5, 0.5], ["Mg", "1d", 0.5, 0, 0.5], ["Mg", "1f", 0.5, 0.5, 0], ["Mg", "2q", 0, 0, 0.33], ["Mg", "2r", 0, 0.5, 0.1654], ["Mg", "4v", 0.5, 0.2538, 0.2546]], "relaxed_in": "r²SCAN", "starting_structure": "a calculated one from the Alexandria database"}, "values": {"filled_shells": {"La 5d": {"electrons_per_atom": 3.0, "centre_eV": -1.15, "lower_mark_eV": -3.3, "upper_mark_eV": -0.2}, "La 4f": {"electrons_per_atom": 0.1, "centre_eV": -0.86, "lower_mark_eV": -2.5, "upper_mark_eV": -0.1}}, "states_at_the_fermi_level_per_eV_per_atom": 0.53, "mean_states_per_eV_per_atom_in_ranges_from_the_fermi_level": {"−1.5 to 0 eV": 0.54, "−0.3 to 0 eV": 0.59, "0 to 0.3 eV": 0.45, "0 to 1.5 eV": 0.63}, "shares_at_the_fermi_level_percent": {"La 5d": 25, "Ca 3d": 10, "La 4f": 1, "the rest": 63}, "states_at_the_fermi_level_per_eV_per_atom_of_its_element": {"Ca 3d": 0.66, "La 5d": 1.63, "La 4f": 0.09}}, "ground_state": {"method": "r²SCAN", "program": "our DFT code", "energy_above_hull_meV_per_atom": 50, "magnetic_order": "none"}, "notes_on_the_results": {"notes": ["Within 1.5 eV of the Fermi level the density of states, per eV and atom and averaged over about 0.1 eV, is highest (2.11) at the upper end of that range. Within 1.5 eV of the Fermi level it is lowest (0.35) at +0.50 eV.", "The rest of the states lies in shells that aren't named, such as most elements' outer s, or in no orbital, as between the atoms. At the Fermi level it is so large that the named shells are a poor description. Most metals' empty p shells aren't projected on, so their neighbours' counts and shares take in part of that weight."]}, "run_times": {"this_property": ["Our DFT code, r²SCAN single point with density of states, 2 runs (12 atoms, 168 k-points, 1,001-point k-mesh for the density of states): 19 to 22 s each on 16 vCPUs (AMD EPYC).", "Of these, the runs added for the analysis of the shells (methods run: r²SCAN) used 5.1 vCPU-minutes.", "Of these, the runs added for the analysis of the Fermi level (methods run: r²SCAN) used 5.9 vCPU-minutes.", "A calculation may also rest on runs that weren't added for it."]}}